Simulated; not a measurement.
{"formula": "RuCuZn3", "space_group": "Cmcm", "property": "electric field gradients and quadrupole couplings", "method": {"name": "r²SCAN", "program": "dft", "known_error": "In our tests on 74 crystals, 83 quadrupole couplings of various elements lay typically 10% from the measured ones, and within 25% four times in five, though small ones can be far off."}, "notes": ["The gradients are for atoms at rest. Vzz is the tensor's principal value of largest size. A coupling is the size of eQVzz/h, for the isotope's tabulated quadrupole moment Q (Stone, IAEA, INDC(NDS)-0833, 2021). A site's number counts its element's sites in the structure's order."], "caution": "Some of these results are doubtful; see the notes after them.", "values": {"sites": {"Ru": {"Vzz_1e21_V_per_m2": null}, "Cu": {"Vzz_1e21_V_per_m2": 1.7, "asymmetry": 0.09, "Vzz_axis": "along b", "isotope": "63Cu", "quadrupole_coupling_size_MHz": 9.06, "highest_NQR_line_MHz": 4.54}, "Zn1": {"Vzz_1e21_V_per_m2": -4.6, "asymmetry": 0.19, "isotope": "67Zn", "quadrupole_coupling_size_MHz": 13.6, "highest_NQR_line_MHz": 4.05}, "Zn2": {"Vzz_1e21_V_per_m2": 0.33, "asymmetry": 0.39, "isotope": "67Zn", "quadrupole_coupling_size_MHz": 0.968, "highest_NQR_line_MHz": 0.283}, "Zn3": {"Vzz_1e21_V_per_m2": 4.1, "asymmetry": 0.23, "isotope": "67Zn", "quadrupole_coupling_size_MHz": 12.1, "highest_NQR_line_MHz": 3.59}}}, "structure": {"cell": {"a": 4.145, "b": 15.31, "c": 4.141}, "sites": [["Ru", "4c", 0, 0.151, 0.25], ["Cu", "4c", 0, 0.3458, 0.25], ["Zn", "4c", 0, 0.5572, 0.25], ["Zn", "4c", 0, 0.7506, 0.25], ["Zn", "4c", 0, 0.9497, 0.25]], "relaxed_in": "r²SCAN", "starting_structure": "a calculated one from the Alexandria database"}, "ground_state": {"method": "r²SCAN", "program": "dft", "energy_above_hull_meV_per_atom": 88, "magnetic_order": "none"}, "notes_on_the_results": {"notes": ["In 10²¹ V/m², Vzz comes out as +0.1 (asymmetry 0.34) at Ru. That isn't given as a value, since it changes much with the k-points.", "By Löwdin's projections, Cu's d orbitals hold 9.80 electrons, and dxy + dx²−y² − (dxz + dyz)/2 − dz² is −0.01, with z along the axis of Vzz. These counts move charge from anions to cations, so they compare only between sites with like neighbours, and to about 0.03 electron. A positive imbalance makes Vzz more positive, but uneven p orbitals, which aren't counted, often outweigh it.", "At Zn1, Zn2 and Zn3, a coarser mesh of k-points may change the gradient by up to a quarter, or by 0.04 × 10²¹ V/m² where it is small."]}, "run_times": {"this_property": ["r²SCAN single point with electric field gradients, 2 runs (10 atoms): 31 s (1,500 k-points) and 57 s (2,940 k-points) on 16 vCPUs (Intel Xeon).", "r²SCAN single point (10 atoms, 672 k-points): 99 s on 4 vCPUs (Intel Xeon).", "Together these used 30 vCPU-minutes."]}}